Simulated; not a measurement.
{"formula": "Mg5AgZn2", "space_group": "I4/mcm", "property": "optical response and colour of a metal", "method": {"name": "r²SCAN", "program": "dft", "known_error": "In our tests on 21 metals, its reflectance near 633 nm missed the measured one by 4 percentage points in the median, but by 19 to 28 in copper, TiN and AuAl₂, and in an earlier test by 38 in VN."}, "notes": ["The spectrum is that of independent particles, without local fields or spin–orbit coupling. The free electrons' damping isn't calculated, but taken as 0.1 eV. The transitions between bands are smeared by 0.1 eV, and their lifetimes, which would smooth peaks and dips, are left out.", "A reflectance is a flat surface's at normal incidence, and the colour is that of its mirror reflection in daylight. They and ε are means over polarisations. The film is free-standing and has that mean ε, and the sunlight is AM1.5G. The sphere is far smaller than the wavelength, and a value for a range is a mean over photon energy.", "The lowest plasmon is taken as the first energy at which ε₁ rises through zero with an ε₂ under 2, or under 5 if that zero is sharp. The strongest peak of energy loss can lie far higher. Over 8 eV ε₁ often grazes zero, so the plasmon can be many eV wide, and another zero could have counted. Its energy hasn't been tested against measurement."], "values": {"unscreened_plasma_energy_of_free_electrons_eV": 5.31, "least_unscreened_plasma_energy_over_polarisations_eV": 5.22, "polarisation_of_plasmon_and_onset": "none, as they are those of the mean ε", "lowest_plasmon_eV": 10.98, "interband_onset_eV": null, "reflectance_percent": {"450 nm": 85, "550 nm": 86, "633 nm": 86, "650 nm": 87}, "permittivity_at_633_nm": {"ε1": -29, "ε2": 14}, "interband_ε2": {"0.5 eV": 200, "0.75 eV": 118, "1 eV": 94, "1.25 eV": 51, "1.5 eV": 26, "2 eV": 13, "3 eV": 4.3, "5 eV": 1.0}, "plasmonic_quality_−ε1/ε2_at_633_nm": 2.1, "colour_CIELAB": {"L*": 94, "a*": 0, "b*": 0, "C*": 1}, "sunlight_absorbed_by_an_opaque_piece_percent": 14, "daylight_through_a_10_nm_film_percent": 22, "width_of_hyperbolic_range_eV": 0.0, "absorption_of_a_small_sphere_in_water_um2_per_um3": {"400 to 700 nm": 7.0, "700 to 1350 nm": 1.2}, "mean_interband_ε2_from_800_to_2500_nm": 91}, "structure": {"cell": {"a": 7.03, "c": 12.561}, "sites": [["Mg", "4c", 0, 0, 0], ["Mg", "16l", 0.1676, 0.6676, 0.1496], ["Ag", "4a", 0, 0, 0.25], ["Zn", "8h", 0.3742, 0.8742, 0]], "relaxed_in": "r²SCAN", "starting_structure": "a calculated one from the Alexandria database"}, "ground_state": {"method": "r²SCAN", "program": "dft", "energy_above_hull_meV_per_atom": 47, "magnetic_order": "none"}, "notes_on_the_results": {"notes": ["The free electrons' plasma energy is 5.31 eV (5.2 across c and 5.5 along c). With the transitions between bands, the lowest plasmon lies at 10.98 eV, where the mean ε₁ rises through zero and ε₂, with the free electrons' part, is 0.45.", "The mean ε₂ of the transitions between bands is already over 1 at 0.3 eV, the lowest energy that is looked at, so no onset is given. A clear window, in which it stays under 1 just above the plasmon, is looked for only where the plasmon lies under 5 eV.", "At 633 nm, depending on the polarisation, it reflects 87% across c and 84% along c, a contrast of 3 points.", "The absorption of a small sphere of it in water has no strong, clear peak between 0.5 and 5 eV, but rises to 447 μm² per μm³ by 5 eV. The sphere's plasmon needs ε₁ near −3.5 and a small ε₂."]}, "run_times": {"this_property": ["r²SCAN single point with independent-particle optics (16 atoms, 200 k-points, 100-point k-mesh for the optics, 187 bands, k·p interpolation between the k-points): 2.0 min on 4 vCPUs (Intel Xeon)."]}}